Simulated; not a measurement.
{"conductor": "NiAl (CsCl type)", "boundary": "Σ9 (221)[1-10] symmetric tilt boundary", "disorientation_deg": 38.9, "guest": "Si in place of Ni", "series": ["The resistance that guests add to the Σ9 (221)[1-10] symmetric tilt boundary of NiAl (CsCl type)", "The resistance that Si adds to conductors' grain boundaries"], "method": "Landauer transmission at zero bias between two semi-infinite perfect crystals, from plane-wave PAW DFT in our DFT code, in r²SCAN, PBEsol and LAK (the meta-GGA of Lebeda, Aschebrock and Kümmel), all on one structure. The junction's potential comes from a slab of 102 atoms, with about 15 Å or more of each crystal, k-points that span 38 Å or more, a Gaussian smearing of 0.1 eV and no search for lower electronic states. Each crystal's potential comes from a bulk run of its own. The plane waves fade out smoothly around 480 eV in r²SCAN, 360 eV in PBEsol and 570 eV in LAK. The conductance per area, G, is averaged over the electrons' energies at 300 K, with the atoms at rest, and is summed over 644 inequivalent k-points in r²SCAN, which the program refined. With G₁ and G₂ the perfect crystals' ballistic conductances, the specific resistance is 1/G − (1/G₁ + 1/G₂)/2, a formula that takes the arriving electrons' directions to be randomised. 1 fΩ m² is 10⁻¹⁵ Ω m². Those sizes and methods are of the cell with 4.06 guests per nm². The clean boundary has the same cutoffs, in its own repeat.", "structure_found_by": "The clean boundary is flat, ordered and at 0 K. 5,180 trials on interatomic potentials, ranked by the learned potential PET-MAD, proposed its forms, at the crystal's own composition. r²SCAN relaxed the best in a periodic bicrystal, whose boundaries are about 14 Å apart, and this is the lowest that ended soundly, or the simplest that ties with it. It was then set between two perfect crystals at r²SCAN's lattice, which were held at the offset of that bicrystal's grains, and r²SCAN relaxed the 20 Å between them again, in a slab with about 7 Å or more of each. At 1.35 guests per nm², a learned potential proposed the guest's sites, r²SCAN relaxed 6 of them, and the lowest sound one was taken. Each denser cell starts from that site in a smaller repeat, with no new search, so it needn't be the lowest form at its coverage, and whether it would form wasn't calculated. Every cell was relaxed as a bicrystal with guests at one of its two boundaries, whose grains could part and slide, and then between perfect crystals as the clean one was. The guests are an ordered array, and not a random one. The dilute guest had no moment over 0.1 μB, so no cell has spin.", "tests": "On 15 ordered grain boundaries in 11 conductors, 25 Å of each crystal in the slab changed the resistance by at most 0.5%. Relaxing a region about 10 Å thicker around each of those boundaries changed its resistance by at most 2%. As a second code, SIESTA with TBtrans repeated 200 of our smaller ordered boundaries in PBEsol, on the same structures and by the same formula. Of those, 95 had a guest, and 183 were drawn at random. It gave no result on 2 more. Our DFT code's whole resistance differed from SIESTA's by a median 1.3%, and by at most 20%. In seven null tests, in which the guest was the host's own atom in a shaken supercell, the resistance came within 1.5% of the clean boundary's, and our margin for a real change is twice that. Without the refined run, what the guests add in the main method moved by a median 0.2% of the clean boundary's resistance, and by at most 3%, in 51 cells of 19 cases. A null test at copper's coherent twin was then 3.6% off, so without that run the margin is 7% at a boundary that reflects under a tenth.", "lab_check": "We found no usable measurement of what a known amount of an impurity adds to a boundary's resistance. On elemental metals' clean boundaries this method missed its lab check, as in earlier studies, since real polycrystals resisted up to several times as much.", "doubts": ["Some of these results are doubtful; see the notes after them."], "the_dilute_site": {"about": "In r²SCAN, PBEsol and RPBE, on r²SCAN's structures, scaled to each method's lattice, at a fixed length and at 0 K. A negative energy favours the boundary over the guest's lowest such site in the bulk. In 20 tests, twice the area moved such an energy by about 0.04 eV on average (3 to 6% of the mean size), and by 0.2 eV at most. The lab check above isn't of these energies.", "sort": "in place of Ni", "distance_from_the_boundary's_plane_A": 1.41, "segregation_energy_eV": {"r²SCAN": -1.77, "PBEsol": -1.64, "RPBE": -1.54}}, "by_coverage": [{"guests_per_nm2": 1.35, "guests'_spacing_along_their_rows_and_between_those_A": [8.6, 8.6], "doubts": ["Some of these results are doubtful; see the notes after them."], "results": {"r²SCAN": {"specific_resistance_fOhm_m2": 1.04, "conductance_per_fOhm_m2": 0.5051, "perfect_crystal's_ballistic_conductance_per_fOhm_m2": 1.06, "percent_of_channels_reflected": 52.3, "program's_estimate_of_the_k_sum's_error_in_the_conductance_percent": 0.8}, "PBEsol": {"specific_resistance_fOhm_m2": 0.988, "conductance_per_fOhm_m2": 0.5187, "perfect_crystal's_ballistic_conductance_per_fOhm_m2": 1.06, "percent_of_channels_reflected": 51.2, "program's_estimate_of_the_k_sum's_error_in_the_conductance_percent": 0.7}, "LAK": {"specific_resistance_fOhm_m2": 1.09, "conductance_per_fOhm_m2": 0.4911, "perfect_crystal's_ballistic_conductance_per_fOhm_m2": 1.06, "percent_of_channels_reflected": 53.6, "program's_estimate_of_the_k_sum's_error_in_the_conductance_percent": 0.8}}, "clean_boundary's_specific_resistance_fOhm_m2": {"r²SCAN": 1.11, "PBEsol": 1.06, "LAK": 1.18}, "added_resistance_fOhm_m2": {"r²SCAN": -0.08, "PBEsol": -0.07, "LAK": -0.09}, "added_as_percent_of_the_clean": {"r²SCAN": -7, "PBEsol": -7, "LAK": -7}, "agreement": "All 3 methods with a value have it lower the resistance, by 7%.", "in_r²SCAN": {"guest's_neighbours_within_1.25_times_its_shortest_bonds_A": {"Ni": [2.26, 2.35, 2.48, 2.48], "Al": [2.52, 2.54, 2.69, 2.69, 2.78, 2.78, 2.86]}, "widening_over_the_clean_boundary_A": 0.06, "grains'_slide_from_the_start_A": 0.06, "largest_change_in_a_distance_under_3.5_A_from_the_start_A": 0.02, "guest's_Bader_charge_e": -1.23}, "notes_on_the_results": {"doubts": ["In r²SCAN and PBEsol and LAK this cell or the clean one lacks the second, refined self-consistent run, so their difference is less sure."]}}, {"guests_per_nm2": 4.06, "guests'_spacing_along_their_rows_and_between_those_A": [4.0, 6.1], "doubts": ["Some of these results are doubtful; see the notes after them."], "results": {"r²SCAN": {"specific_resistance_fOhm_m2": 1.11, "conductance_per_fOhm_m2": 0.4855, "perfect_crystal's_ballistic_conductance_per_fOhm_m2": 1.06, "percent_of_channels_reflected": 54.1, "program's_estimate_of_the_k_sum's_error_in_the_conductance_percent": 0.7}, "PBEsol": {"specific_resistance_fOhm_m2": 1.08, "conductance_per_fOhm_m2": 0.4962, "perfect_crystal's_ballistic_conductance_per_fOhm_m2": 1.06, "percent_of_channels_reflected": 53.3, "program's_estimate_of_the_k_sum's_error_in_the_conductance_percent": 0.7}, "LAK": {"specific_resistance_fOhm_m2": 1.15, "conductance_per_fOhm_m2": 0.4772, "perfect_crystal's_ballistic_conductance_per_fOhm_m2": 1.06, "percent_of_channels_reflected": 54.9, "program's_estimate_of_the_k_sum's_error_in_the_conductance_percent": 0.7}}, "clean_boundary's_specific_resistance_fOhm_m2": {"r²SCAN": 1.11, "PBEsol": 1.06, "LAK": 1.18}, "added_resistance_fOhm_m2": {"r²SCAN": 0.0, "PBEsol": 0.01, "LAK": -0.03}, "added_as_percent_of_the_clean": {"r²SCAN": 0, "PBEsol": 1, "LAK": -3}, "agreement": "The change is within our margin of 3% in every method.", "in_r²SCAN": {"guest's_neighbours_within_1.25_times_its_shortest_bonds_A": {"Ni": [2.31, 2.33, 2.5, 2.5], "Al": [2.53, 2.59, 2.72, 2.72, 2.8, 2.8, 2.87]}, "widening_over_the_clean_boundary_A": 0.19, "grains'_slide_from_the_start_A": 0.2, "largest_change_in_a_distance_under_3.5_A_from_the_start_A": 0.22, "guest's_Bader_charge_e": -1.2}, "notes_on_the_results": {"doubts": ["In r²SCAN and PBEsol and LAK this cell or the clean one lacks the second, refined self-consistent run, so their difference is less sure."]}}], "the_boundary": {"about": "In r²SCAN, for the clean boundary in the periodic bicrystal. A bond joins unlike atoms within 3.1 Å. An atom is disturbed if its neighbours lie, as a root mean square, over a tenth of the shortest bond from their places in either grain.", "lattice_constants_A": [2.864, 2.864, 2.864], "energy_J_m2": 1.198, "excess_volume_A3_per_A2": 0.5, "repeat's_area_A2": 24.6, "the_boundary's_plane_is": "no mirror or glide plane", "disturbed_atoms_per_nm2": 61.0, "net_bonds_missing_per_nm2": 24.4, "shortest_distances_A": {"bicrystal": {"Al–Al": 2.65, "Al–Ni": 2.34, "Ni–Ni": 2.4}, "bulk": {"Al–Al": 2.86, "Al–Ni": 2.48, "Ni–Ni": 2.86}}}, "structure_at_4.06_guests_per_nm2": {"guest's_place_among_the_atoms_between_counted_from_0": 22, "repeat_in_the_plane_A": [[4.05, 0.0, 0.0], [2.025, 6.075, 0.0]], "lower_crystal": {"fills_the_heights_below_A": 4.284, "vectors_A": [[4.05, 0.0, 0.0], [-2.025, 6.075, 0.0], [0.0, -2.7, 0.9546]], "atoms_A": [["Ni", 2.025, 4.857, 4.523], ["Al", 2.025, 4.182, 6.909]]}, "atoms_between_A": [["Ni", 2.025, 4.858, 4.524], ["Al", 4.05, 3.51, 5.004], ["Ni", 2.025, 2.153, 5.469], ["Al", 4.05, 0.812, 5.962], ["Ni", 4.05, 5.546, 6.433], ["Al", 2.025, 4.183, 6.904], ["Ni", 4.05, 2.841, 7.395], ["Al", 2.025, 1.499, 7.86], ["Ni", 4.05, 0.124, 8.359], ["Al", 4.05, 4.842, 8.787], ["Ni", 2.025, 3.539, 9.313], ["Al", 4.05, 2.11, 9.8], ["Ni", 2.025, 0.726, 10.136], ["Al", 2.025, 5.607, 10.944], ["Ni", 4.05, 4.136, 11.087], ["Al", 2.025, 2.754, 11.604], ["Ni", 4.05, 1.852, 12.478], ["Ni", 2.025, 0.159, 12.492], ["Al", 4.05, 3.972, 13.489], ["Al", 2.025, 5.936, 13.707], ["Al", 2.025, 1.798, 14.204], ["Ni", 4.05, 5.545, 15.361], ["Si", 2.025, 4.084, 15.425], ["Al", 4.05, 0.756, 16.248], ["Ni", 2.025, 2.099, 16.648], ["Al", 4.05, 3.461, 17.125], ["Ni", 2.025, 4.74, 17.636], ["Al", 2.025, 0.056, 18.077], ["Ni", 4.05, 1.427, 18.533], ["Al", 2.025, 2.742, 19.073], ["Ni", 4.05, 4.119, 19.517], ["Al", 2.025, 5.474, 20.0], ["Ni", 2.025, 0.728, 20.485], ["Al", 4.05, 2.081, 20.95], ["Ni", 2.025, 3.442, 21.43], ["Al", 4.05, 4.787, 21.909], ["Ni", 4.05, 0.059, 22.398], ["Al", 2.025, 1.414, 22.86], ["Ni", 4.05, 2.765, 23.336], ["Al", 2.025, 4.107, 23.821]], "upper_crystal": {"fills_the_heights_above_A": 24.056, "vectors_A": [[-4.05, 0.0, 0.0], [2.025, -6.075, 0.0], [0.0, 2.7, 0.9546]], "atoms_A": [["Ni", 4.05, 1.411, 18.567], ["Al", 4.05, 2.086, 20.953]]}}, "notes_on_the_results": {"doubts": ["Few or none of the search's random starts led straight to this form, so a lower one may well exist."]}, "run_times": ["r²SCAN relaxation between two leads, in our DFT code (70 atoms): 10 s on one H200.", "r²SCAN relaxation of a bicrystal and its third vector, in our DFT code, 2 runs (168 atoms): 56 to 172 s each on 32 vCPUs (AMD EPYC 9755).", "r²SCAN relaxation between two leads, in our DFT code, 2 runs (70 to 210 atoms): 98 to 428 s each on 32 vCPUs (AMD EPYC, AMD EPYC 9755).", "r²SCAN transmission in our DFT code (306 atoms): 260 s on one H100.", "PBEsol transmission in our DFT code (306 atoms): 265 s on one H100.", "LAK transmission in our DFT code (306 atoms): 308 s on one H100.", "r²SCAN transmission in our DFT code, 2 runs (102 atoms): 524 to 1,515 s each on 32 vCPUs (AMD EPYC 9755, Intel Xeon).", "PBEsol transmission in our DFT code, 2 runs (102 atoms): 582 to 842 s each on 32 vCPUs (Intel Xeon).", "LAK transmission in our DFT code, 2 runs (102 atoms): 718 to 1,624 s each on 32 vCPUs (Intel Xeon).", "r²SCAN relaxation of a bicrystal and its third vector, in our DFT code, 2 runs (56 atoms): 34 to 139 s each on 16 vCPUs (AMD EPYC 9755, Intel Xeon 6975P-C)."]}